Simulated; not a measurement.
{"formula": "Pu(TeO3)2", "space_group": "P2_1/c", "property": "band gap", "method": {"name": "HSE06, without phonons or spin–orbit coupling", "program": "dft", "known_error": "We have no test on such magnets, and in our tests on four magnetic dioxides of actinides HSE06 missed the measured gap by 0.3 eV on average."}, "notes": ["The least direct gap is taken within one spin.", "Spin–orbit coupling, which is left out, splits a partly filled f shell, and may change this gap markedly.", "Coordinates of k are in the reciprocal axes of the conventional cell.", "The remaining notes are on the crystal's structure and ground state.", "A partly filled 5f shell has several states in r²SCAN, and a calculation can end in one that is up to 0.1 eV per atom above the lowest, with another gap and another ranking of the magnetic orders.", "r²SCAN puts the filled 5f levels of plutonium too high and the empty ones too low, so the real gap may be much wider than r²SCAN's, as it was by 1.5 to 2 eV in our tests of three dioxides.", "r²SCAN can choose the wrong magnetic order, or give one to a crystal that really has none."], "caution": "The crystal's structure or ground state is in some doubt; see the notes after the results.", "values": {"band_gap_eV": 2.79, "gap_type": "indirect", "valence_top_at": "zone-boundary point k = (0, 0.5, 0.5)", "conduction_bottom_at": "zone-boundary point k = (0.5, 0, 0)", "least_direct_gap_eV": 2.84, "least_direct_gap_at": "zone-boundary point k = (0, 0.5, 0.5)", "band_gap_with_spin_orbit_eV": null}, "structure": {"cell": {"a": 7.009, "b": 11.153, "c": 8.504, "beta": 124.05}, "sites": [["Pu", "4e", 0.2453, 0.0913, 0.0002], ["Te", "4e", 0.2252, 0.0788, 0.4588], ["Te", "4e", 0.2999, 0.7226, 0.5719], ["O", "4e", 0.0394, 0.015, 0.7087], ["O", "4e", 0.0612, 0.2238, 0.3998], ["O", "4e", 0.1209, 0.5915, 0.5612], ["O", "4e", 0.3417, 0.1088, 0.309], ["O", "4e", 0.4906, 0.597, 0.58], ["O", "4e", 0.4747, 0.7527, 0.3343]], "relaxed_in": "r²SCAN", "starting_structure": "a measured one from the Crystallography Open Database"}, "ground_state": {"method": "r²SCAN", "program": "dft", "energy_above_hull_meV_per_atom": 6, "band_gap_eV": 1.3, "band_gap_with_spin_orbit_eV": 1.34, "magnetic_order": "ferromagnetic", "kind_of_order_is_decided_in_this_method": false}, "notes_on_the_results": {"notes": ["Both edges belong to the majority spin.", "HSE06 with spin–orbit coupling isn't set up here for magnets. The change that the coupling makes in r²SCAN would leave a gap of 2.83 eV, but what it does to this partly filled shell there needn't hold in HSE06.", "The remaining notes are on the crystal's structure and ground state.", "The ground state's moments on plutonium are the spins alone, without the orbital moments that spin–orbit coupling brings. The real moments on plutonium, and their order, may be quite different, or they may vanish.", "The magnetic order is undecided, since the lowest states are too close to rank with confidence.", "The gap depends on the order: in r²SCAN and on the same k-points, another state, with opposed spins and no net moment, has a gap that is 0.16 eV wider."]}, "run_times": {"this_property": ["HSE06 single point with band energies, 2 runs (36 atoms, 12 k-points, bands at 9 k-points, spin-polarised): 15 to 18 min each on 32 vCPUs (AMD EPYC).", "PBEsol+U single point, 2 runs (36 atoms, 4 k-points, spin-polarised): 33 s to 1.7 min each on 4 vCPUs (AMD EPYC).", "PBEsol+U search for the lowest filling of the orbitals (36 atoms, 4 k-points, spin-polarised, light settings): 5.6 min on 4 vCPUs (AMD EPYC).", "Together these used 18 vCPU-hours."]}}